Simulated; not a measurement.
{"formula": "PbTe", "space_group": "Fm-3m", "property": "the optical frequencies, with the atoms that move in each", "method": {"name": "lattice dynamics at Γ, starting from the crystal as relaxed in HSE06", "program": "our DFT code", "run_in": "HSE06", "as_run": ["Our DFT code calculated the vibrations at Γ by perturbation theory in HSE06, for the relaxed crystal."], "by_quantity": ["highest phonon at Γ without LO–TO splitting: HSE06; too near zero to be told from an imaginary frequency"], "in_general": "The harmonic frequencies at the zone centre of the primitive cell are calculated in the ground state's own method and magnetic order, for a metal or an insulator. They leave out the longitudinal shift, anharmonicity and the rest of the zone, so they can't show that a crystal is stable. Against 15 or more crystals' measurements, r²SCAN's and HSE06's highest frequency was typically 2 or 3% off, more if soft. Our DFT code gives the force constants, or VASP the forces on displaced atoms, from which our own scripts take them. The scripts impose the crystal's symmetry and the acoustic sum rule, and find the modes."}, "notes": ["Our DFT code calculated the vibrations at Γ by perturbation theory in HSE06, for the relaxed crystal."], "caution": "Some of these results are doubtful; see the notes after them.", "values": {"lowest_optical_vibration_at_Γ_in_cm⁻¹": 14, "highest_vibration_at_Γ_without_the_longitudinal_shift_in_cm⁻¹": 14}, "structure": {"cell": {"a": 6.514}, "sites": [["Pb", "4a", 0, 0, 0], ["Te", "4b", 0.5, 0.5, 0.5]], "relaxed_in": "HSE06", "starting_structure": "a measured one from the Crystallography Open Database"}, "notes_on_the_results": {"notes": ["Optical vibrations at Γ in cm⁻¹: 14 (×3). Its kinetic energy is 62% Te and 38% Pb. In a polar crystal these are the transverse frequencies.", "The lowest frequency is too near zero to tell whether the crystal would distort, since for such a vibration a real one under 20 cm⁻¹ can't be told from an imaginary one.", "Each element's frequency in cm⁻¹, if one of its atoms moved in every primitive cell, all in step, with the other atoms held, as a root mean square over sites and directions: Pb 9 and Te 11. The root mean square of all the frequencies at Γ, with the three acoustic ones as zero, is 10 cm⁻¹."], "on_the_method": {"caveats": ["The lowest frequency is too near zero to tell whether the crystal would distort, since for such a vibration a real one under 20 cm⁻¹ can't be told from an imaginary one."]}}, "run_times": {"this_calculation": ["Our DFT code, HSE06 DFPT Γ-point phonons with their ground state (2 atoms, 7×7×7 k-mesh): 2.9 min on 16 vCPUs (Intel Xeon)."]}}